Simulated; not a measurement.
{"formula": "Nd4Ni3O8", "space_group": "I4/mmm", "property": "magnetic ground state among collinear orders", "method": {"name": "r²SCAN+U (U = 2.4 eV on Ni)", "program": "our DFT code", "known_error": "On oxides and halides with a U in our tests, it told rightly whether a magnet has a net moment or is an antiferromagnet in 158 of 184, missed measured ordered moments by 0.3 μB on average, and gave an order to 10 of 11 that really have none. Its competing phases and elements may have used one too. Put on one zero, their energies agreed within 0.13 meV per atom in nine of ten, but about one magnetic run in fifty ended in another state."}, "notes": ["The moments are spins alone, and a site's is that within a sphere whose radius is about 0.4 of its atom's shortest bond.", "A label such as Ni1 counts that element's sites, in the structure's order.", "Nd is calculated as trivalent, with its 4f electrons held in the core, so their moment and levels are left out. Its PAW file is pslibrary's, regenerated with an added f projector that was set by agreement with VASP.", "In our tests on oxides, the gap in r²SCAN with a U missed measured ones by 0.5 eV on average, and was about as often too wide as too narrow."], "caution": "Some of these results are doubtful; see the notes after them.", "structure": {"cell": {"a": 3.981, "c": 25.025}, "sites": [["Nd", "4e", 0, 0, 0.2987], ["Nd", "4e", 0, 0, 0.4337], ["Ni", "2a", 0, 0, 0], ["Ni", "4e", 0, 0, 0.1192], ["O", "4c", 0, 0.5, 0], ["O", "4d", 0, 0.5, 0.25], ["O", "8g", 0, 0.5, 0.1255]], "relaxed_in": "r²SCAN+U (U = 2.4 eV on Ni)", "starting_structure": "a measured one from the Crystallography Open Database"}, "values": {"magnetic_order_without_4f_moments": "antiferromagnetic", "kind_of_order_is_decided_in_this_method": true, "net_moment_without_4f_moments_μB_per_formula_unit": 0.0, "site_moments_without_4f_moments_μB": {"Ni1": [1.38, -1.38], "Ni2": [1.24, -1.24]}, "list_of_orders": [{"order": "the ground state's order (spins opposed in none of the Ni1–Ni2 pairs at 2.98 Å, all of the Ni1–Ni1 pairs at 3.98 Å and all of the Ni2–Ni2 pairs at 3.98 Å)", "energy_meV_per_magnetic_atom": -73}, {"order": "spins opposed in none of the Ni1–Ni2 pairs at 2.98 Å, half of the Ni1–Ni1 pairs at 3.98 Å and half of the Ni2–Ni2 pairs at 3.98 Å", "energy_meV_per_magnetic_atom": -46}, {"order": "parallel spins", "energy_meV_per_magnetic_atom": 0}]}, "ground_state": {"method": "r²SCAN+U", "program": "our DFT code", "energy_above_hull_meV_per_atom": 134}, "notes_on_the_results": {"notes": ["By their coarse meshes of k-points, the list's energies can be several meV off.", "The lowest calculated mixture of competing phases rests on the fitted energy of Ni, with which that metal's compounds are usually off by 0.1 eV for each of its atoms, and seldom by over 0.3. Alloys and other metal-rich compounds of Ni are left out in r²SCAN+U, and one of them might lower the mixture.", "Spins are parallel out to 2.98 Å, and opposed in all of the Ni1–Ni1 pairs at 3.98 Å and in all of the Ni2–Ni2 pairs at 3.98 Å. The spins form alternating (110) layers, 2.8 Å apart. The pairs that O bridges at over 140° are Ni–O–Ni at 3.98 Å (171 to 180°), all opposed.", "This is the lowest state found from 19 collinear starts. The list's distances and energies, per Ni, are from rougher runs with fewer k-points, on one structure close to the final one. With the two compared states relaxed and with the full k-points, this state lies 61 meV per Ni below parallel spins. The list leaves out further states, from +43 up. In the list, the state at 0 is a metal.", "A run that starts from free atoms' orbitals, with high parallel spins, ends instead in a metal. That lies 7 meV per atom above the lowest state that a search of the orbitals finds, with both on a starting guess that a learned potential had relaxed and DFT hadn't."]}}